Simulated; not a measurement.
{"formula": "La3As2", "space_group": "P-3m1", "property": "magnetic ground state among collinear orders", "method": {"name": "r²SCAN+rVV10", "program": "dft", "known_error": "On metals with no moment on V to Ni or in an f shell in our tests, it told rightly whether a magnet has a net moment or is an antiferromagnet in 4 of 7, gave moments to 7 of 18 that have no magnetic order, and made weak magnets' moments several times too large. Its competing phases and elements may have used any of our builds. Put on one zero, their energies agreed within 0.13 meV per atom in nine of ten, but about one magnetic run in fifty ended in another state."}, "notes": ["The moments are spins alone, and a site's is that within a sphere whose radius is about 0.4 of its atom's shortest bond.", "A label such as La2 counts that element's sites, in the structure's order.", "r²SCAN+rVV10 can give a metal moments that are too large, or that the real one lacks, and can choose the wrong order."], "caution": "Some of these results are doubtful; see the notes after them.", "structure": {"cell": {"a": 4.29, "c": 10.496}, "sites": [["La", "1a", 0, 0, 0], ["La", "2d", "1/3", "2/3", 0.3324], ["As", "2d", "1/3", "2/3", 0.8262]], "relaxed_in": "r²SCAN+rVV10", "starting_structure": "a calculated one from the Open Quantum Materials Database"}, "values": {"magnetic_order": "ferromagnetic", "kind_of_order_is_decided_in_this_method": true, "net_moment_μB_per_formula_unit": 0.54, "magnetisation_T": 0.037, "site_moments_μB": {"La2": [0.12, -0.02]}, "spin_polarisation_at_fermi_level_percent": -39, "list_of_orders": [{"order": "parallel spins", "energy_meV_per_magnetic_atom": -49}, {"order": "weak moments", "energy_meV_per_magnetic_atom": -45}, {"order": "no moments", "energy_meV_per_magnetic_atom": 0}]}, "ground_state": {"method": "r²SCAN+rVV10", "program": "dft", "energy_above_hull_meV_per_atom": 79}, "notes_on_the_results": {"notes": ["By their coarse meshes of k-points, the list's energies can be several meV off.", "The polarisation is averaged over about 0.1 eV, and is negative since it favours the minority spin.", "This is the lowest state found from eight collinear starts. The list's distances and energies, per magnetic atom, are from rougher runs with fewer k-points, on the structure relaxed from parallel spins. With the two compared states relaxed and with the full k-points, the best other state lies 7.8 meV per magnetic atom higher. Most of the moment lies outside the spheres of the atoms that count as magnetic, so these energies aren't couplings between those atoms' spins. The list leaves out further states, from −22 up. The atoms that count as magnetic here are 1/3 of the La."]}}